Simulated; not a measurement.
{"formula": "MgZnTe2", "space_group": "P-4m2", "property": "point defect", "of": {"defect": "F on Te's site"}, "method": {"name": "HSE06 supercell at one k-point, with the atoms held where r²SCAN+rVV10 left them after a search in PBEsol, and corrected for its size", "program": "VASP 6.6.1, with our DFT code for the band gap and the permittivities, and pydefect 0.10.1 for the correction"}, "notes": ["Charges from +1 to −3 were calculated, in a supercell of 48 atoms whose images lie 11.7 Å apart. There, at one mean-value k-point, away from Γ, VASP relaxed 19 defect structures with PBEsol, and then, with r²SCAN+rVV10, the best at each charge that the defect held. A relaxation stops, often at its first step in the second functional, once it is predicted to gain under 4 meV more in the first or 8 meV in the second, and that gain is counted. One that runs out of steps may have up to 50 meV left. The size correction (after Kumagai and Oba) uses a static permittivity of 8.6 to 8.8 by axis.", "Only the nearest neighbours are listed, so longer bonds may be left out.", "The remaining notes are on the crystal's structure and ground state.", "The gap in r²SCAN+rVV10 is typically 20 to 30% too narrow, by our tests.", "With spin–orbit coupling a gap in r²SCAN+rVV10 is usually too narrow, so it needn't be nearer the real one than the gap without."], "caution": "Some of these results are doubtful; see the notes after them.", "structure": {"cell": {"a": 4.409, "c": 6.319}, "sites": [["Mg", "1a", 0, 0, 0], ["Zn", "1c", 0.5, 0.5, 0.5], ["Te", "2g", 0, 0.5, 0.2651]], "relaxed_in": "r²SCAN+rVV10", "starting_structure": "a calculated one, made by putting other elements into a structure from the Materials Project or the Crystallography Open Database and relaxing it with the learned potential PET-OMat"}, "values": {"host_band_gap_eV": 2.54, "stable_charges": [1, -1], "transition_levels": [{"charges": "+1/-1", "above_valence_band_eV": 1.88, "below_conduction_band_eV": 0.66}]}, "ground_state": {"method": "r²SCAN+rVV10", "program": "our DFT code", "energy_above_hull_meV_per_atom": 21, "magnetic_order": "none"}, "notes_on_the_results": {"notes": ["VASP then ran HSE06 on five of the defect's structures and on the perfect cell, with the atoms held. Those are the states that were stable in r²SCAN or might become so, and the hybrid hasn't tested any other charge. The valence-band top is the perfect cell's highest level, moved by r²SCAN's step from its k-point to the true top, and the gap of 2.5 eV is HSE06's by our DFT code. These values leave out spin–orbit coupling, which narrows the ground state's gap by 0.26 eV.", "As the Fermi level rises through the gap, the defect's charge goes from +1 to −1. (+1/−1) lies 1.88 eV above the valence-band top and 0.66 eV below the conduction-band bottom. It takes more than one electron at once (negative U), and there the charge 0 lies 0.44 eV higher.", "Counting from the valence-band top, the study from r²SCAN+rVV10's energies, in the same gap, has (+1/−1) at 1.74 eV.", "At a charge of +1, it has 2 Mg at 1.90 Å, where Te had 2 Zn at 2.66 Å and 2 Mg at 2.77 Å (of which 2 Zn are now 4.03 to 4.29 Å away), and lies 1.1 Å off the site, and 2 Zn atoms have moved 0.7 to 0.8 Å away from the defect's site. At a charge of −1, it has 2 Mg at 1.89 Å, where Te had 2 Zn at 2.66 Å and 2 Mg at 2.77 Å (of which 2 Zn are now 3.36 to 3.39 Å away), and lies 1.5 Å off the site, and 2 Zn atoms have moved 1.0 Å off their sites.", "HSE06 often makes so wide a gap too narrow, by a few tenths of an eV or, in the widest, by over 2 eV, so levels may lie further from one edge or both than is given, and one just inside the true gap may be missed.", "The remaining notes are on the crystal's structure and ground state.", "Another structure of this formula, one from Alexandria in space group I-42d, lies 6 meV per atom below the crystal."], "on_the_method": {"known_error": "Twenty donors' levels were 0.13 eV from measured ones on average, but the eight deeper than 0.1 eV were 0.3 off and the worst 1.2."}}, "run_times": {"this_property": ["Our DFT code, r²SCAN single point, 2 runs (4 atoms): 5 s (72 k-points) and 7 s (294 k-points) on 4 vCPUs (AMD EPYC).", "Our DFT code, r²SCAN single point with band energies, 2 runs (4 atoms, 72 k-points): 5 s (bands at 10 k-points) and 9 s (bands at 63 k-points) on 4 vCPUs (AMD EPYC).", "Our DFT code, HSE06 single point with band energies (4 atoms, 72 k-points, bands at 2 k-points): 29 s on 16 vCPUs (AMD EPYC).", "Our DFT code, r²SCAN single point with band energies (4 atoms, 245 k-points, bands at 4 k-points): 4 s on 4 vCPUs (Intel Xeon 6975P-C).", "Our DFT code, r²SCAN DFPT Γ-point phonons, permittivity and Born charges with their ground state (4 atoms, 108 k-points, 256-point k-mesh for the density and further k-points of its own for the field's response): 42 s on 4 vCPUs (Intel Xeon 6975P-C).", "pydefect, finite-size charge corrections, 27 runs: 2 to 3 s each on 4 vCPUs (AMD EPYC), summing to 70 s.", "Its runs, timed or not, include those on the perfect crystal, and the semilocal search for the defect's structures."]}}